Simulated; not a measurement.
{"formula": "LiSrPuBr6", "space_group": "P-31c", "property": "effective masses", "method": {"name": "r²SCAN+rVV10 without spin–orbit coupling or phonons, as the bare bands' conductivity masses, averaged over each edge's carriers at 300 K", "program": "The DFT code and BoltzTraP2 26.3.1"}, "notes": ["A carrier's mass is the harmonic mean over directions.", "The distance to the next band is the least at one k-point, among the states within 0.1 eV of the edge.", "The masses are averaged over magnetic domains.", "A density-of-states mass is that of one band with both spins which would hold as many carriers.", "The moments are held in their order, which a real crystal may have lost at 300 K. Another order, even of nearly the same energy, can halve or double a heavy mass.", "Values are capped at 50 mₑ. A heavier mass is only rough, and the interpolation's noise can make it far too light.", "In reality an actinide's 5f bands are much changed by spin–orbit coupling and by correlation, which are left out, so the figures for any edge that is made of them are only a rough guide.", "The remaining notes are on the crystal's structure and ground state.", "A partly filled 5f shell has several states in r²SCAN, and a calculation can end in one that is up to 0.1 eV per atom above the lowest, with another gap and another ranking of the magnetic orders.", "r²SCAN puts the filled 5f levels of plutonium too high and the empty ones too low, so the real gap may be much wider than r²SCAN's, as it was by 1.5 to 2 eV in our tests of three dioxides.", "With spin–orbit coupling a gap in r²SCAN+rVV10 is usually too narrow, so it needn't be nearer the real one than the gap without.", "r²SCAN+rVV10 can choose the wrong magnetic order, or give one to a crystal that really has none."], "caution": "Some of these results are doubtful; see the notes after them.", "values": {"electron_mass_mₑ": "over 50", "electron_masses_by_direction_mₑ": {"in the ab plane": "over 50", "along c": "over 50"}, "electron_density_of_states_mass_mₑ": 20, "effective_density_of_conduction_states_at_300_K_per_cm3": 2.2e+21, "conduction_bottom_at": "M", "distance_to_the_next_conduction_band_of_its_spin_eV": 0.0, "distance_to_the_conduction_bottom_of_the_other_spin_eV": 1.66, "hole_mass_mₑ": "over 50", "hole_masses_by_direction_mₑ": {"in the ab plane": "over 50", "along c": "over 50"}, "hole_density_of_states_mass_mₑ": 24, "effective_density_of_valence_states_at_300_K_per_cm3": 3e+21, "valence_top_at": "L", "distance_to_the_next_valence_band_of_its_spin_eV": 0.0, "distance_to_the_valence_top_of_the_other_spin_eV": 1.66}, "structure": {"cell": {"a": 7.134, "c": 13.171}, "sites": [["Li", "2c", "1/3", "2/3", 0.25], ["Sr", "2b", 0, 0, 0], ["Pu", "2d", "2/3", "1/3", 0.25], ["Br", "12i", 0.0146, 0.3606, 0.1293]], "relaxed_in": "r²SCAN+rVV10", "starting_structure": "a calculated one from the Alexandria database"}, "ground_state": {"method": "r²SCAN+rVV10", "program": "dft", "energy_above_hull_meV_per_atom": 42, "magnetic_order": "ferromagnetic", "kind_of_order_is_decided_in_this_method": false}, "notes_on_the_results": {"notes": ["Electrons, whose edge lies at M: 110 mₑ in the ab plane and 150 along c, with a harmonic mean of 120. Their density-of-states mass, that of one band with both spins which would hold as many carriers as all their valleys do, is 19.5 mₑ. At the edge's own wavevector, the next band of its spin lies 0.03 eV higher. Among the states within 0.1 eV of the edge, that vertical distance falls to zero. The other spin's edge lies about 1.66 eV higher.", "The valence band comes within 0.02 eV of its top at M too.", "Holes, whose edge lies at L: 2900 mₑ in the ab plane and 5700 along c, with a harmonic mean of 3500. Their band comes within 0.02 eV of that edge at M, where the gap counts as direct. Their density-of-states mass, that of one band with both spins which would hold as many carriers as all their valleys do, is 24.1 mₑ. Two bands of one spin meet at the edge, to within 5 meV. The other spin's edge lies about 1.66 eV lower.", "HSE06 puts the valence top at Γ, so the holes' masses may differ from these.", "The gap of these bands, 1.10 eV, is well under HSE06's, 3.43, so their edges may be other states than the real ones, or have other shapes.", "The interpolation failed our checks on a uniform k-mesh of 108 points, so these masses are from one of 256, with any finer points near the band edges.", "The remaining notes are on the crystal's structure and ground state.", "The ground state's moments on plutonium are the spins alone, without the orbital moments that spin–orbit coupling brings. The real moments on plutonium, and their order, may be quite different, or they may vanish.", "The magnetic order is undecided, since the lowest states are too close to rank with confidence.", "A distortion to a lower symmetry strains the crystal by up to 0.5%, which is averaged out in the structure that is given."], "on_the_method": {"known_error": "We have no test on magnets or on bands as narrow as its electrons' and holes', whose masses depend strongly on the functional, and whose real carriers often hop as small polarons."}}, "run_times": {"this_property": ["r²SCAN+rVV10 single point with band energies, 8 runs (18 atoms, 75 k-points, spin-polarised): from 2.2 min (bands at 34 k-points) to 8.0 min (bands at 320 k-points) on 16 vCPUs (Intel Xeon), summing to 34 min.", "BoltzTraP2, band interpolation and Boltzmann transport, 2 runs (18 atoms, 10 bands): 4 s (156 irreducible k-points) and 5 s (39 irreducible k-points) on 4 vCPUs (AMD EPYC).", "Together these used 9.0 vCPU-hours."]}}